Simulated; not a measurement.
{"formula": "C30H20Cd3N14S12", "space_group": "P-1", "property": "relaxed structure and formation energy", "method": {"name": "r²SCAN+rVV10", "program": "dft", "known_error": "On molecular and organic crystals with hydrogen in our tests, none with a Hubbard U, it put 14 formation energies 0.1 eV per atom below their measured enthalpies, and made volumes 5% too small, on average. Its competing phases and elements may have used any of our builds. Put on one zero, their energies agreed within 0.13 meV per atom in nine of ten, but about one magnetic run in fifty ended in another state."}, "notes": ["The hull is built from a list of measured and predicted phases of these elements, in the same method. Most of those were relaxed by a learned potential and then loosely by DFT, which in a few left the potential's cell as it was.", "The formation energy leaves out zero-point energy, which matters with so much hydrogen, and in our tests those of compounds rich in N–H bonds lay 0.06 to 0.19 eV per atom below their measured enthalpies.", "An organic compound can lie far above the hull and still keep, since its bonds change only over high barriers.", "The groups are judged by their atoms' distances, and leave out bonds to metals.", "A label such as Cd1 counts that element's sites, in the structure's order.", "The formation energy is relative to hcp Cd, graphite, N₂ molecules, H₂ molecules and orthorhombic S₈.", "Our list of phases has no other structure of this formula, so none was compared.", "The gap in r²SCAN+rVV10 is typically 20 to 30% too narrow, by our tests."], "values": {"formation_energy_eV_per_atom": 0.043, "energy_above_hull_meV_per_atom": 249, "cohesive_energy_eV_per_atom": 4.84, "band_gap_eV": 2.15, "gap_is_direct": true, "least_direct_gap_eV": 2.15, "density_g_per_cm3": 2.02, "volume_Å3_per_atom": 13.51, "magnetic_order": "none", "covalent_groups_of_non_metals_per_formula_unit": {"C10H10N2S": 2, "CNS": 10}, "dimensions_of_bonding": 1, "is_polar": false, "nearest_neighbours_Å": {"N–H": 1.04, "C–H": 1.08, "C–N": 1.17, "C–C": 1.37, "C–S": 1.63, "Cd–N": 2.24}, "neighbours": {"Cd1 and Cd2": "2 N at 2.24 to 2.33 Å (167 to 180° apart) and 4 S at 2.65 to 2.91 Å [CdN₂S₄ octahedron, angles 82 to 103°]", "C1, C5, C7 and C12": "1 H at 1.08 Å and 2 C at 1.37 to 1.40 Å (C–C–C 118 to 119°)", "C2, C3, C8 and C13": "1 H at 1.08 Å, 1 N at 1.34 Å and 1 C at 1.37 to 1.38 Å (N–C–C 120 to 121°)", "C4 and C14": "2 C at 1.39 to 1.40 Å (119 to 120° apart) and 1 S at 1.75 to 1.77 Å", "C6, C9, C10, C11 and C15": "1 N at 1.17 Å and 1 S at 1.63 to 1.64 Å (N–C–S 178 to 179°)", "N1 and N5": "1 H at 1.04 to 1.06 Å and 2 C at 1.34 Å (C–N–C 122°)", "N2, N4 and N6": "1 C at 1.17 Å and 1 Cd at 2.24 to 2.33 Å (C–N–Cd 141 to 167°)", "N3 and N7": "1 C at 1.17 Å", "H1, H2, H3, H4, H6, H7, H8 and H9": "1 C at 1.08 Å", "H5": "1 N at 1.06 Å, facing 1 N at 1.66 Å (N–H···N 175°)", "H10": "1 N at 1.04 Å, facing 1 N at 1.80 Å (N–H···N 151°)", "S1": "1 C at 1.64 Å and 2 Cd at 2.77 and 2.91 Å", "S2, S3, S4 and S5": "1 C at 1.63 to 1.64 Å and 1 Cd at 2.65 to 2.76 Å (C–S–Cd 92 to 97°)", "S6": "2 C at 1.75 and 1.77 Å (104° apart)"}, "shortest_distances_of_other_pairs_Å": {"Cd–C": 3.16}, "lowest_mixture_of_other_formulas": [{"formula": "C", "share_of_atoms": 0.344}, {"formula": "(NH4)2S5", "space_group": "P2_1/c", "share_of_atoms": 0.342, "formation_energy_eV_per_atom": -0.3, "structure_is_from": "the Materials Project"}, {"formula": "C3H6N6", "space_group": "P2_1/c", "share_of_atoms": 0.177, "formation_energy_eV_per_atom": -0.23}, {"formula": "CdS", "space_group": "P6_3mc", "share_of_atoms": 0.076, "formation_energy_eV_per_atom": -0.786, "structure_is_from": "the Materials Project"}, {"formula": "N2", "space_group": "P4_2/mnm", "share_of_atoms": 0.061, "formation_energy_eV_per_atom": -0.047, "structure_is_from": "the Materials Project"}], "energy_above_that_mixture_meV_per_atom": 249}, "structure": {"cell": {"a": 5.705, "b": 10.752, "c": 17.448, "alpha": 88.85, "beta": 86.14, "gamma": 89.02}, "sites": [["Cd", "1a", 0, 0, 0], ["Cd", "2i", 0.1105, 0.6493, 0.425], ["C", "2i", 0.0392, 0.1147, 0.3611], ["C", "2i", 0.038, 0.9784, 0.2297], ["C", "2i", 0.1286, 0.9737, 0.6477], ["C", "2i", 0.2075, 0.1369, 0.3007], ["C", "2i", 0.2096, 0.0661, 0.2346], ["C", "2i", 0.2352, 0.7266, 0.946], ["C", "2i", 0.2316, 0.3483, 0.1819], ["C", "2i", 0.2353, 0.4353, 0.123], ["C", "2i", 0.3728, 0.5118, 0.587], ["C", "2i", 0.3527, 0.7447, 0.2672], ["C", "2i", 0.404, 0.2023, 0.5362], ["C", "2i", 0.4135, 0.5621, 0.7773], ["C", "2i", 0.422, 0.4765, 0.8366], ["C", "2i", 0.4097, 0.3488, 0.2332], ["C", "2i", 0.4893, 0.8814, 0.0671], ["N", "2i", 0.1261, 0.0382, 0.7126], ["N", "2i", 0.2146, 0.2449, 0.5319], ["N", "2i", 0.2482, 0.6388, 0.9866], ["N", "2i", 0.3059, 0.9327, 0.0729], ["N", "2i", 0.4039, 0.5207, 0.1156], ["N", "2i", 0.4412, 0.5339, 0.4103], ["N", "2i", 0.4688, 0.2029, 0.7374], ["H", "2i", 0.0288, 0.9197, 0.1804], ["H", "2i", 0.0355, 0.1667, 0.4136], ["H", "2i", 0.0913, 0.2817, 0.1862], ["H", "2i", 0.1055, 0.4398, 0.0804], ["H", "2i", 0.2568, 0.1053, 0.7198], ["H", "2i", 0.2685, 0.993, 0.6043], ["H", "2i", 0.2712, 0.5591, 0.7393], ["H", "2i", 0.2945, 0.4037, 0.8472], ["H", "2i", 0.3395, 0.0781, 0.1869], ["H", "2i", 0.3925, 0.5821, 0.0691], ["S", "2i", 0.1104, 0.5759, 0.5861], ["S", "2i", 0.0989, 0.674, 0.274], ["S", "2i", 0.2131, 0.8483, 0.8889], ["S", "2i", 0.257, 0.1919, 0.9408], ["S", "2i", 0.3358, 0.8608, 0.4583], ["S", "2i", 0.4212, 0.2501, 0.3137]], "relaxed_in": "r²SCAN+rVV10", "before_relaxation": {"source": "a measured one from the Crystallography Open Database", "space_group": "P-1", "cell": {"a": 5.779, "b": 10.881, "c": 17.885, "alpha": 88.86, "beta": 86, "gamma": 89.66}, "sites": [["Cd", "1a", 0, 0, 0], ["Cd", "2i", 0.1203, 0.6491, 0.4266], ["C", "2i", 0.0548, 0.1213, 0.3565], ["C", "2i", 0.0547, 0.9842, 0.2303], ["C", "2i", 0.1086, 0.9674, 0.6509], ["C", "2i", 0.2217, 0.1424, 0.2976], ["C", "2i", 0.2229, 0.0711, 0.2342], ["C", "2i", 0.2283, 0.7234, 0.9505], ["C", "2i", 0.2466, 0.3537, 0.1814], ["C", "2i", 0.2498, 0.439, 0.1246], ["C", "2i", 0.3698, 0.5094, 0.5858], ["C", "2i", 0.3698, 0.7516, 0.2733], ["C", "2i", 0.3933, 0.2055, 0.5356], ["C", "2i", 0.409, 0.5558, 0.7786], ["C", "2i", 0.4138, 0.4716, 0.8353], ["C", "2i", 0.421, 0.3547, 0.2311], ["C", "2i", 0.4885, 0.8879, 0.0693], ["N", "2i", 0.1053, 0.0325, 0.7133], ["N", "2i", 0.2062, 0.2439, 0.5364], ["N", "2i", 0.2528, 0.6397, 0.9898], ["N", "2i", 0.3088, 0.9352, 0.071], ["N", "2i", 0.4148, 0.5243, 0.1173], ["N", "2i", 0.4462, 0.533, 0.4125], ["N", "2i", 0.4565, 0.1952, 0.732], ["H", "2i", 0.052, 0.9364, 0.1879], ["H", "2i", 0.0544, 0.1667, 0.4001], ["H", "2i", 0.1291, 0.2955, 0.1869], ["H", "2i", 0.1356, 0.4378, 0.0905], ["H", "2i", 0.2103, 0.0872, 0.7172], ["H", "2i", 0.2219, 0.9823, 0.6123], ["H", "2i", 0.291, 0.5536, 0.7458], ["H", "2i", 0.2999, 0.4115, 0.8416], ["H", "2i", 0.336, 0.0821, 0.1951], ["H", "2i", 0.4119, 0.5782, 0.0815], ["S", "2i", 0.1059, 0.5701, 0.5856], ["S", "2i", 0.1173, 0.6783, 0.2801], ["S", "2i", 0.191, 0.8426, 0.8935], ["S", "2i", 0.2551, 0.1817, 0.9333], ["S", "2i", 0.3433, 0.8527, 0.4646], ["S", "2i", 0.4352, 0.2553, 0.3095]]}}, "measured": ["Measured at an unlisted temperature: a = 5.779 Å, b = 10.881 Å, c = 17.885 Å, α = 88.86°, β = 86.00° and γ = 89.66° (Jia et al., Dalton transactions, 2013; COD 7022730). The relaxed volume is 4.8% smaller. In the measured cell, the relaxed fractional coordinates put every atom but H within 0.18 Å of its measured place, and every H within 0.34 Å. A measured place of H is often rough, above all where it was found with X-rays, which hardly see H and put it too near the atom that it is bonded to."], "notes_on_the_results": {"notes": ["DFT reaches this structure both by itself and after a learned potential has taken the relaxation's first steps. No distortion of lower symmetry was looked for, except any that an order of spins or orbitals brings, so the crystal may be unstable against one.", "Through its 2 N and 4 S, Cd1 shares no corner. Through its 2 N and 4 S, Cd2 shares an edge with 1 Cd. That count leaves out C.", "The strongest bonds, judged by their lengths, form chains and separate C₁₀H₁₀N₂S groups, and the shortest contact between those is N–H at 1.66 Å. Between atoms other than H it is N–N at 2.72 Å.", "No moments survive from a start with parallel spins.", "The band gap is direct, at the zone-boundary point k = (0.5, 0.5, 0). Here k is in the reciprocal axes of the conventional cell."]}, "run_times": {"relaxation_and_ground_state": ["The learned potential PET-MAD, first guess at the structure, which DFT may not use (79 atoms): 54 s on 4 vCPUs (AMD EPYC).", "r²SCAN+rVV10 single point, 2 runs (79 atoms, spin-polarised): 19 s (8 k-points) and 23 s (12 k-points) on 16 vCPUs (AMD EPYC).", "r²SCAN+rVV10 relaxation, 3 runs (79 atoms): from 23 s (6 k-points, 9 steps) to 40 s (8 k-points, 11 steps) on 16 vCPUs (AMD EPYC), summing to 94 s.", "r²SCAN+rVV10 single point with band energies, 2 runs (79 atoms, 12 k-points): 25 s (bands at 24 k-points) and 27 s (bands at 30 k-points) on 16 vCPUs (AMD EPYC).", "Together these used 54 vCPU-minutes."]}}